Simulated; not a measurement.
{"material": "amorphous Si₇₆Ga₂₄ oxide", "family": "optical oxide films and glasses", "design": {"base": "Si", "second": "Ga", "second_percent": 24, "third": null, "third_percent": 0, "fourth": null, "fourth_percent": 0}, "nominal_atomic_percent": {"Ga": 8.33, "O": 65.28, "Si": 26.39}, "method": "One cell of this glass, which learned potentials quenched from the melt and DFT then relaxed. One cell's values scatter about the glass's. Springs kept the hot anions from pairing. So fast a quench leaves more disorder than a real glass has, and the composition may really crystallise or unmix. VASP then calculated the cells in r²SCAN+rVV10 at one k-point, without spin. A cell counts as relaxed if no force is over 0.15 eV/Å. A learned potential proposes how the ions follow a strain or a field, and directions in which it slides are pinned. That can leave one cell's modulus a fifth too high. The moduli are Voigt's averages, an upper bound. Neighbours are counted within 1.32 times the cation's usual distance to its three nearest anions, and their means are over the cations. The mean bond length averages each kind of bond's median. The formation energy is from the elements' crystals and molecules, whose runs had their own cutoff and k-meshes, with no correction. The electrons' responses are plain r²SCAN's. The spectrum is of independent electrons on a finer mesh, with the empty bands raised by HSE06's shift. Tauc's line is fitted where α is 30,000 to 100,000 per cm, and no gap is given where it ends well below the cells' lowest transitions. The index is at 633 nm, from ε∞ in a finite field, with that spectrum's dispersion.", "check_against_measurements": {"summary": "Against measurements on dense films and bulk glasses of oxides and oxynitrides, this method's mean error, and its root-mean-square error in a change, were: density 1% low and 5% (45 cases); Young's modulus 18% low and 21% (29 cases); index 1% high and 3% (34 cases); dielectric constant κ 3% low and 37% (76 cases); Tauc gap 13% low and 23% (31 cases, and 1 with no value). Over amorphous materials of all sorts, they were 1% high and 2% for 50 bond lengths, and 1% high and 13% for 53 coordination numbers. No formation energy or thermal conductivity was compared.", "properties": {"density": {"bar": "met", "least_change_taken_as_resolved": "12%"}, "Young's modulus": {"bar": "missed, with an error in a change of 21% (23% among films), against a bar of 11% and 64% for predicting no change", "least_change_taken_as_resolved": "26%"}, "refractive index": {"bar": "missed, with an error in a change of 4.1% among films, against a bar of 3.5% and 19% for predicting no change", "least_change_taken_as_resolved": "7%"}, "dielectric constant κ": {"bar": "missed, with an error in a change of 37% (45% among films), against a bar of 15% and 90% for predicting no change", "least_change_taken_as_resolved": "57%"}, "Tauc gap": {"bar": "missed, with an error in a change of 23%, against a bar of 9% and 39% for predicting no change", "least_change_taken_as_resolved": "26%"}, "mean bond length": {"bar": "missed, with an error in a change of 2.7% among films, against a bar of 2% and 22% for predicting no change", "least_change_taken_as_resolved": "4%"}, "mean coordination number": {"bar": "missed, with an error in a change of 13% (15% among films), against a bar of 10% and 69% for predicting no change", "least_change_taken_as_resolved": "17%"}}}, "atoms_in_the_cell": {"Ga": 8, "O": 64, "Si": 26}, "density_g_per_cm3": 2.605, "youngs_modulus_gpa": 62.055, "mean_coordination": 4.0, "mean_bond_length_angstrom": 1.664, "formation_energy_ev_per_atom": -2.759, "static_dielectric_constant": 4.512, "refractive_index": 1.503, "tauc_gap_ev": 4.803, "bulk_modulus_gpa": 31.628, "shear_modulus_gpa": 26.452, "electronic_dielectric_constant": 2.231, "hse06_gap_between_levels_at_gamma_ev": 4.755, "failures": [], "structure_from_the_learned_potential": {"cubic_cell_side_angstrom": 11.479, "positions_angstrom": {"Ga": [[2.672, 9.844, 9.863], [7.217, 6.034, 4.825], [10.092, 4.467, 1.956], [4.581, 6.744, 3.178], [9.948, 1.03, 0.993], [1.8, 0.482, 0.125], [10.798, 3.616, 10.6], [6.034, 8.482, 0.623]], "O": [[6.314, 1.663, 3.431], [2.472, 9.248, 1.605], [8.821, 1.733, 4.238], [5.115, 4.858, 8.286], [0.869, 4.49, 5.648], [8.796, 6.829, 5.133], [10.485, 11.277, 4.935], [3.121, 8.34, 10.692], [10.414, 9.771, 8.946], [6.001, 3.132, 1.313], [3.921, 8.015, 4.278], [9.681, 2.531, 9.205], [11.366, 0.656, 8.583], [0.315, 3.113, 7.858], [6.71, 4.96, 6.163], [11.43, 2.204, 4.748], [9.353, 9.035, 6.544], [9.741, 9.049, 3.889], [4.056, 2.845, 3.176], [7.133, 8.642, 2.049], [0.999, 10.648, 10.422], [4.604, 2.296, 8.231], [10.903, 5.794, 1.048], [7.212, 1.718, 8.615], [3.381, 11.274, 10.938], [0.651, 5.694, 7.993], [10.03, 7.28, 8.341], [9.794, 1.688, 6.687], [0.332, 6.986, 10.288], [7.858, 3.048, 10.879], [1.506, 2.127, 10.882], [10.519, 2.842, 0.752], [2.955, 10.516, 3.929], [3.406, 3.827, 9.987], [3.09, 10.095, 8.167], [1.054, 4.577, 10.973], [5.368, 8.775, 8.305], [7.691, 4.263, 8.519], [5.39, 10.066, 3.479], [8.319, 4.355, 1.686], [4.531, 9.935, 5.994], [10.234, 11.383, 2.339], [3.352, 5.438, 3.081], [10.13, 0.212, 10.883], [6.424, 7.667, 10.551], [5.675, 10.212, 0.175], [6.936, 6.722, 8.124], [2.976, 3.708, 1.062], [6.232, 6.102, 3.392], [5.464, 11.333, 7.998], [5.533, 1.083, 10.41], [1.526, 3.573, 3.222], [10.183, 5.026, 9.695], [1.95, 6.728, 0.898], [1.663, 0.251, 1.874], [10.554, 4.408, 3.666], [7.779, 10.982, 3.168], [8.198, 1.662, 1.625], [7.337, 8.931, 4.744], [2.721, 4.068, 7.473], [4.682, 0.907, 1.421], [0.578, 9.797, 3.306], [7.97, 8.963, 8.811], [4.477, 7.558, 1.364]], "Si": [[4.603, 10.009, 7.592], [10.682, 1.964, 7.987], [11.022, 11.026, 9.724], [8.038, 2.919, 9.281], [7.568, 3.154, 0.983], [4.9, 0.084, 0.039], [6.608, 5.205, 7.737], [0.36, 3.714, 4.316], [2.998, 7.977, 0.768], [5.21, 2.129, 2.342], [5.671, 1.21, 8.798], [2.327, 3.508, 11.114], [10.594, 10.386, 3.566], [9.419, 8.765, 8.139], [6.633, 8.044, 9.013], [11.02, 6.252, 9.049], [7.785, 1.084, 3.194], [8.855, 8.438, 5.108], [6.918, 9.599, 3.31], [1.155, 4.369, 7.22], [4.185, 9.581, 4.454], [1.949, 10.346, 2.684], [2.991, 3.969, 2.681], [0.68, 6.125, 0.138], [10.128, 1.345, 5.126], [3.964, 3.762, 8.464]]}}, "structure_relaxed_by_dft": {"cubic_cell_side_angstrom": 11.38, "positions_angstrom": {"Ga": [[2.65, 9.848, 9.735], [7.197, 5.918, 4.728], [9.935, 4.474, 1.957], [4.432, 6.718, 3.135], [9.841, 1.037, 1.032], [1.703, 0.596, 0.055], [10.927, 3.414, 10.552], [5.989, 8.337, 0.548]], "O": [[6.221, 1.565, 3.49], [2.584, 9.455, 1.494], [8.747, 1.688, 4.207], [5.16, 4.727, 8.187], [0.842, 4.473, 5.594], [8.817, 6.648, 5.015], [10.399, 11.132, 4.935], [3.068, 8.326, 10.555], [10.305, 9.615, 8.894], [5.868, 3.065, 1.383], [3.666, 8.008, 4.168], [9.623, 2.467, 9.176], [11.261, 0.597, 8.488], [0.335, 3.064, 7.79], [6.736, 4.782, 6.039], [11.351, 2.153, 4.736], [9.332, 8.838, 6.479], [9.788, 8.888, 3.834], [3.945, 2.701, 3.262], [7.187, 8.552, 1.891], [0.964, 10.569, 10.352], [4.502, 2.199, 8.22], [10.749, 5.877, 1.182], [7.16, 1.789, 8.507], [3.312, 11.373, 10.741], [0.682, 5.643, 7.987], [9.861, 7.102, 8.35], [9.669, 1.672, 6.649], [0.283, 6.99, 10.267], [7.73, 3.05, 10.814], [1.293, 2.297, 10.679], [10.4, 2.84, 0.839], [3.045, 10.642, 3.842], [3.38, 3.86, 9.897], [3.058, 10.124, 8.034], [1.15, 4.709, 11.114], [5.242, 8.671, 8.213], [7.763, 4.307, 8.453], [5.378, 9.811, 3.358], [8.148, 4.337, 1.742], [4.546, 9.857, 5.884], [10.168, 11.257, 2.333], [3.334, 5.312, 2.945], [10.022, 0.225, 10.805], [6.339, 7.473, 10.383], [5.465, 10.017, 0.052], [6.844, 6.678, 7.872], [3.002, 3.402, 1.067], [6.125, 6.197, 3.385], [5.506, 11.213, 7.921], [5.598, 1.047, 10.357], [1.424, 3.561, 3.141], [10.236, 4.865, 9.746], [1.821, 6.953, 1.046], [1.617, 0.469, 1.829], [10.353, 4.326, 3.686], [7.738, 10.828, 3.139], [8.067, 1.629, 1.631], [7.359, 8.745, 4.641], [2.728, 4.032, 7.373], [4.654, 0.787, 1.462], [0.7, 9.804, 3.283], [7.853, 8.875, 8.692], [4.407, 7.526, 1.336]], "Si": [[4.573, 9.948, 7.484], [10.588, 1.931, 7.928], [10.882, 10.897, 9.645], [8.015, 2.943, 9.232], [7.429, 3.13, 1.013], [4.837, 0.071, 0.021], [6.627, 5.114, 7.602], [0.3, 3.679, 4.286], [2.963, 8.071, 0.755], [5.112, 2.024, 2.401], [5.667, 1.191, 8.737], [2.32, 3.582, 11.038], [10.573, 10.273, 3.55], [9.319, 8.604, 8.081], [6.53, 7.929, 8.86], [10.936, 6.15, 9.059], [7.696, 1.026, 3.195], [8.877, 8.258, 5.024], [6.924, 9.414, 3.213], [1.156, 4.337, 7.16], [4.133, 9.534, 4.357], [2.003, 10.47, 2.624], [2.934, 3.825, 2.664], [0.62, 6.223, 0.277], [10.042, 1.304, 5.106], [3.948, 3.706, 8.377]]}}, "run_times": ["melt and quench on the learned potential PET-MAD-S 1.6 (with VASP's single points, to correct its pressure), 6 runs (98 atoms): 6,916 to 8,238 s each on 4 vCPUs (AMD EPYC).", "r²SCAN+rVV10 relaxation in VASP, 6 runs (98 atoms): 669 to 1,645 s each on 16 vCPUs (AMD EPYC, Intel Xeon).", "r²SCAN response to a field in VASP, 4 runs (98 atoms): 1,512 to 1,990 s each on 16 vCPUs (AMD EPYC, Intel Xeon).", "r²SCAN+rVV10 force constants in VASP, 4 runs (98 atoms): 1,116 to 1,281 s each on 16 vCPUs (AMD EPYC).", "r²SCAN+rVV10 elastic constants in VASP, 6 runs (98 atoms): 1,374 to 2,326 s each on 16 vCPUs (AMD EPYC, Intel Xeon).", "HSE06 levels in VASP, 4 runs (98 atoms): 197 to 284 s each on 16 vCPUs (AMD EPYC, Intel Xeon).", "r²SCAN optical spectrum in VASP, 4 runs (98 atoms): 383 to 960 s each on 16 vCPUs (AMD EPYC, Intel Xeon)."]}